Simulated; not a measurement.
{"formula": "Zr2Ti4Ga3N3", "space_group": "C2/c", "property": "electric field gradients and quadrupole couplings", "method": {"name": "r²SCAN", "program": "dft", "known_error": "In our tests on 74 crystals, 83 quadrupole couplings of various elements lay typically 10% from the measured ones, and within 25% four times in five, though small ones can be far off."}, "notes": ["The gradients are for atoms at rest. Vzz is the tensor's principal value of largest size. A coupling is the size of eQVzz/h, for the isotope's tabulated quadrupole moment Q (Stone, IAEA, INDC(NDS)-0833, 2021). A site's number counts its element's sites in the structure's order."], "caution": "Some of these results are doubtful; see the notes after them.", "structure": {"cell": {"a": 9.222, "b": 5.323, "c": 13.695, "beta": 103.02}, "sites": [["Zr", "8f", 0.0448, 0.0818, 0.8911], ["Ti", "8f", 0.11, 0.4107, 0.0804], ["Ti", "8f", 0.2262, 0.4192, 0.4197], ["Ga", "4e", 0, 0.4726, 0.25], ["Ga", "8f", 0.2222, 0.1376, 0.2512], ["N", "4c", 0.25, 0.25, 0], ["N", "8f", 0.0841, 0.2515, 0.4999]], "relaxed_in": "r²SCAN", "starting_structure": "a calculated one from the Open Quantum Materials Database"}, "values": {"sites": {"Zr": {"Vzz_1e21_V_per_m2": 1.26, "asymmetry": 0.91, "isotope": "91Zr", "quadrupole_coupling_size_MHz": 5.37, "highest_NQR_line_MHz": 1.44}, "Ti1": {"Vzz_1e21_V_per_m2": 1.0, "asymmetry": 0.28, "isotope": "49Ti", "quadrupole_coupling_size_MHz": 5.98, "highest_NQR_line_MHz": 1.27}, "Ti2": {"Vzz_1e21_V_per_m2": 1.15, "asymmetry": 0.24, "isotope": "49Ti", "quadrupole_coupling_size_MHz": 6.86, "highest_NQR_line_MHz": 1.46}, "Ga1": {"Vzz_1e21_V_per_m2": -12.2, "asymmetry": 0.17, "Vzz_axis": "at 89° to its shortest bond (to Ga)", "isotope": "69Ga", "quadrupole_coupling_size_MHz": 50.5, "highest_NQR_line_MHz": 25.4}, "Ga2": {"Vzz_1e21_V_per_m2": -12.6, "asymmetry": 0.17, "Vzz_axis": "at 89° to its shortest bond (to Ga)", "isotope": "69Ga", "quadrupole_coupling_size_MHz": 52.0, "highest_NQR_line_MHz": 26.1}, "N1": {"Vzz_1e21_V_per_m2": 1.29, "asymmetry": 0.25, "isotope": "14N", "quadrupole_coupling_size_MHz": 0.638, "highest_NQR_line_MHz": 0.518}, "N2": {"Vzz_1e21_V_per_m2": -0.73, "asymmetry": 0.56, "isotope": "14N", "quadrupole_coupling_size_MHz": 0.36, "highest_NQR_line_MHz": 0.32}}}, "ground_state": {"method": "r²SCAN", "program": "dft", "energy_above_hull_meV_per_atom": 15, "magnetic_order": "none"}, "notes_on_the_results": {"notes": ["By Löwdin's projections, Ga1's p orbital along the axis of Vzz holds 1.07 electrons, and the two across it 0.73 each on average; Ga2's p orbital along the axis of Vzz holds 1.07 electrons, and the two across it 0.73 each on average. These counts move charge from anions to cations, so they compare only between sites with like neighbours, and to about 0.03 electron. In our tests such counts followed large changes of a gradient, but not always those of about 10%.", "At Zr, Ti1, Ti2, N1 and N2, a coarser mesh of k-points may change the gradient by up to a quarter, or by 0.04 × 10²¹ V/m² where it is small.", "Where the asymmetry is near 1, Vzz's sign and axis say little."]}, "run_times": {"this_property": ["r²SCAN single point with electric field gradients, 2 runs (24 atoms): 42 s (288 k-points) and 52 s (576 k-points) on 16 vCPUs (Intel Xeon).", "r²SCAN single point (24 atoms, 288 k-points): 59 s on 16 vCPUs (Intel Xeon).", "Together these used 41 vCPU-minutes."]}}